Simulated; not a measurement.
{"formula": "CuSe2O5", "space_group": "P2_1/c", "property": "relaxed structure and formation energy", "method": {"name": "r²SCAN", "program": "dft", "known_error": "On oxides and halides in our tests, it missed measured formation enthalpies by 0.07 eV per atom and volumes by 1% on average. Its competing phases and elements may have used any of our builds. Put on one zero, their energies agreed within 0.13 meV per atom in nine of ten, but about one magnetic run in fifty ended in another state."}, "notes": ["A learned potential took the relaxation's first steps, and DFT finished it. No distortion of lower symmetry was looked for, except any that an order of spins or orbitals brings, so the crystal may be unstable against one.", "The hull is built from a list of measured and predicted phases of these elements, in the same method. Most of those were relaxed by a learned potential and then loosely by DFT, which in a few left the potential's cell as it was.", "In our tests the cohesive energies of 22 transition metals missed by 0.4 eV per atom on average, and a compound carries its elements' errors in proportion.", "A label such as Se1 counts that element's sites, in the structure's order.", "The formation energy is relative to fcc Cu, trigonal Se and O₂ molecules.", "r²SCAN binds monovalent Cu in oxides too weakly against divalent Cu and the metal, by about 0.1 eV for each Cu atom in our test against measurement. So it makes Cu₂O unstable against CuO and Cu, though the real one is stable.", "r²SCAN can choose the wrong magnetic order, or give one to a crystal that really has none."], "caution": "Some of these results are doubtful; see the notes after them.", "values": {"formation_energy_eV_per_atom": -0.771, "energy_above_hull_meV_per_atom": 0, "cohesive_energy_eV_per_atom": 3.67, "band_gap_eV": 1.63, "gap_is_direct": true, "least_direct_gap_eV": 1.63, "density_g_per_cm3": 4.48, "volume_Å3_per_atom": 13.98, "magnetic_order": "antiferromagnetic", "kind_of_order_is_decided_in_this_method": true, "net_moment_μB_per_formula_unit": 0.0, "dimensions_of_bonding": 3, "is_polar": false, "nearest_neighbours_Å": {"Se–O": 1.67, "Cu–O": 1.94}, "neighbours": {"Cu": "6 O (4 at 1.94 to 1.96, 1 at 2.30 and 1 at 2.72 Å)", "Se1 and Se2": "3 O at 1.67 to 1.84 Å [SeO₃ trigonal pyramid]", "O1, O3 and O5": "1 Se at 1.67 to 1.68 Å and 1 Cu at 1.94 to 1.96 Å (Se–O–Cu 115 to 133°)", "O2": "1 Se at 1.69 Å and 2 Cu at 1.96 and 2.30 Å", "O4": "2 Se at 1.83 and 1.84 Å (124° apart) and 1 Cu at 2.72 Å"}, "shortest_distances_of_other_pairs_Å": {"Cu–Cu": 3.29}, "lowest_mixture_of_other_formulas": [{"formula": "CuSeO3", "space_group": "Pbca", "share_of_atoms": 0.625, "formation_energy_eV_per_atom": -0.789, "structure_is_from": "the Materials Project"}, {"formula": "SeO2", "space_group": "P4_2/mbc", "share_of_atoms": 0.375, "formation_energy_eV_per_atom": -0.705, "structure_is_from": "the Materials Project"}], "energy_above_that_mixture_meV_per_atom": -13}, "measured": ["Measured on CuSe2O5 (C2/c): volume 13.97 Å³/atom (292 K, diffraction)."], "structure": {"cell": {"a": 7.03, "b": 8.84, "c": 7.572, "beta": 108.1}, "sites": [["Cu", "4e", 0.172, 0.0163, 0.204], ["Se", "4e", 0.1649, 0.6884, 0.0296], ["Se", "4e", 0.3819, 0.2049, 0.9292], ["O", "4e", 0.0259, 0.6117, 0.8293], ["O", "4e", 0.1118, 0.6249, 0.4939], ["O", "4e", 0.22, 0.1522, 0.4148], ["O", "4e", 0.392, 0.6846, 0.958], ["O", "4e", 0.3806, 0.1187, 0.1269]], "relaxed_in": "r²SCAN", "before_relaxation": {"source": "a calculated one from the Open Quantum Materials Database", "space_group": "P2_1/c", "cell": {"a": 6.838, "b": 8.814, "c": 7.434, "beta": 108.44}, "sites": [["Cu", "4e", 0.1731, 0.0164, 0.2065], ["Se", "4e", 0.152, 0.6833, 0.0362], ["Se", "4e", 0.3865, 0.2043, 0.9284], ["O", "4e", 0.0083, 0.6052, 0.826], ["O", "4e", 0.1087, 0.6263, 0.4939], ["O", "4e", 0.2113, 0.1537, 0.4211], ["O", "4e", 0.3877, 0.676, 0.9581], ["O", "4e", 0.3957, 0.1129, 0.1348]]}}, "notes_on_the_results": {"notes": ["Through its 6 O, Cu shares edges with 1 Cu and 1 Se, and corners with 5 Se. Through its 3 O, Se1 shares an edge with 1 Cu, and corners with 2 Cu and 1 Se (Se–O–Se 124°). Through its 3 O, Se2 shares corners with 3 Cu and 1 Se (Se–O–Se 124°).", "Another structure of this formula, a measured one (COD 2211417) in space group C2/c, lies 2 meV per atom below the crystal, which counts as a tie, and its volume is about 2% larger.", "The band gap is direct, at the zone-boundary point k = (0, 0, 0.5). The valence bands are as high at a point near k = (0.19, 0, −0.49), to within 0.01 eV. Here k is in the reciprocal axes of the conventional cell.", "Without a U, the gap in r²SCAN of a compound with moments on an open d shell can be several times too narrow."]}, "run_times": {"relaxation_and_ground_state": ["The learned potential PET-MAD, first guess at the structure, which DFT may not use (32 atoms): 13 s on 4 vCPUs (AMD EPYC).", "r²SCAN single point, 17 runs (spin-polarised): from 7 s (32 atoms, 24 k-points, light settings) to 82 s (32 atoms, 90 k-points) on 16 vCPUs, summing to 6.0 min.", "r²SCAN single point, 4 runs (32 atoms, 16 k-points, light settings): from 16 s to 38 s (both of those: spin-polarised) on 4 vCPUs, summing to 98 s.", "r²SCAN relaxation (32 atoms, 24 k-points, spin-polarised, 7 steps): 95 s on 16 vCPUs (Intel Xeon).", "r²SCAN single point with band energies, 3 runs (32 atoms, 90 k-points, spin-polarised): from 2.0 min (bands at 10 k-points) to 3.0 min (bands at 72 k-points) on 16 vCPUs (Intel Xeon), summing to 7.7 min.", "Together these used 4.2 vCPU-hours."]}}